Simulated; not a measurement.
{"formula": "Tl3ZrSb3S8", "space_group": "R-3m", "property": "effective masses", "method": {"name": "r²SCAN+rVV10 without spin–orbit coupling or phonons, as the bare bands' conductivity masses, averaged over each edge's carriers at 300 K", "program": "The DFT code and BoltzTraP2 26.3.1", "known_error": "Without spin–orbit coupling, masses in compounds of Tl, Pb, Bi, Po or At can be far off, and in our tests on two lead chalcogenides were about four times the measured ones or more."}, "notes": ["A carrier's mass is the harmonic mean over directions.", "The distance to the next band is the least at one k-point, among the states within 0.1 eV of the edge.", "Spin–orbit coupling on its heavy atoms can change the masses markedly.", "Coordinates of k are in the reciprocal axes of the conventional cell.", "The remaining notes are on the crystal's structure and ground state.", "The ground state's two gaps alone don't show whether spin–orbit coupling has inverted the bands.", "Without spin–orbit coupling, a narrow gap in r²SCAN+rVV10 of a compound of Sb, Te, Hg or Tl can be too wide as well as too narrow.", "With spin–orbit coupling a gap in r²SCAN+rVV10 is usually too narrow, unless the bands are inverted, so it needn't be nearer the real one than the gap without."], "values": {"electron_mass_mₑ": 0.2, "electron_masses_by_direction_mₑ": {"in the ab plane": 0.21, "along c": 0.19}, "electron_density_of_states_mass_mₑ": 0.19, "effective_density_of_conduction_states_at_300_K_per_cm3": 2.1e+18, "conduction_bottom_at": "Γ", "distance_to_the_next_conduction_band_eV": 0.57, "hole_mass_mₑ": 0.44, "hole_masses_by_direction_mₑ": {"in the ab plane": 0.41, "along c": 0.52}, "hole_density_of_states_mass_mₑ": 0.96, "effective_density_of_valence_states_at_300_K_per_cm3": 2.3e+19, "valence_top_at": "zone-boundary point k = (0, 0.5, 1)", "distance_to_the_next_valence_band_eV": 0.02}, "structure": {"cell": {"a": 7.844, "c": 22.215}, "sites": [["Tl", "9d", 0.5, 0, 0.5], ["Zr", "3a", 0, 0, 0], ["Sb", "9e", 0.5, 0, 0], ["S", "6c", 0, 0, 0.2639], ["S", "18h", 0.159, 0.841, 0.0653]], "relaxed_in": "r²SCAN+rVV10", "starting_structure": "a calculated one from the Alexandria database"}, "ground_state": {"method": "r²SCAN+rVV10", "program": "dft", "energy_above_hull_meV_per_atom": 27, "magnetic_order": "none"}, "run_times": {"this_property": ["r²SCAN+rVV10 single point with band energies, 6 runs (15 atoms, 4×4×4 k-mesh): from 6 s (bands at 24 k-points) to 29 s (bands at 139 k-points) on 16 vCPUs, summing to 1.9 min.", "BoltzTraP2, band interpolation and Boltzmann transport (15 atoms, 3 bands, 504 irreducible k-points): 13 s on 4 vCPUs (AMD EPYC).", "Together these used 32 vCPU-minutes."]}}